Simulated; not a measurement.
{"formula": "Mg2GaPN4", "space_group": "Pmn2_1", "property": "point defect", "of": {"defect": "Li on Mg's site"}, "method": {"name": "DD-RSH-CAM supercell at one k-point, with the atoms held where r²SCAN left them after a search in PBEsol, and corrected for its size", "program": "VASP 6.6.1, with our DFT code for the band gap and the permittivities, and pydefect 0.10.1 for the correction", "known_error": "Four deep acceptors' levels were 0.4 to 1.2 eV deeper than measured."}, "notes": ["Charges from +1 to −1 were calculated, in a supercell of 64 atoms whose images lie 9.8 Å apart. There, at one mean-value k-point, away from Γ, VASP relaxed nine defect structures with PBEsol, and then, with r²SCAN, the best at each charge that the defect held. A relaxation stops, often at its first step in the second functional, once it is predicted to gain under 4 meV more in the first or 8 meV in the second, and that gain is counted. One that runs out of steps may have up to 50 meV left. The size correction (after Kumagai and Oba) uses a static permittivity of 7.3 to 9.7 by axis.", "Only the nearest neighbours are listed, so longer bonds may be left out.", "The remaining notes are on the crystal's structure and ground state.", "The gap in r²SCAN is typically 20 to 30% too narrow, by our tests."], "caution": "Some of these results are doubtful; see the notes after them.", "structure": {"cell": {"a": 6.144, "b": 5.633, "c": 5.075}, "sites": [["Mg", "4b", 0.2479, 0.171, 0], ["Ga", "2a", 0, 0.3542, 0.4933], ["P", "2a", 0, 0.6644, 0.9904], ["N", "2a", 0, 0.3924, 0.1112], ["N", "2a", 0, 0.6553, 0.667], ["N", "4b", 0.2226, 0.8126, 0.089]], "relaxed_in": "r²SCAN", "starting_structure": "a calculated one from the Alexandria database"}, "values": {"host_band_gap_eV": 4.91, "stable_charges": [0, -1], "further_charges_may_be_stable": true, "transition_levels": [{"charges": "0/-1", "above_valence_band_eV": 1.36, "below_conduction_band_eV": 3.55}]}, "ground_state": {"method": "r²SCAN", "program": "our DFT code", "energy_above_hull_meV_per_atom": 34, "magnetic_order": "none"}, "notes_on_the_results": {"notes": ["VASP then ran DD-RSH-CAM on two of the defect's structures and on the perfect cell, with the atoms held. Those are the states that were stable in r²SCAN or might become so, and the hybrid hasn't tested any other charge. The valence-band top is the perfect cell's highest level, moved by r²SCAN's step from its k-point to the true top, and the gap of 4.9 eV is DD-RSH-CAM's by our DFT code. DD-RSH-CAM's share of exact exchange falls from 100% at short range to 23% at long range, which is the inverse of the crystal's electronic permittivity, and is half way between at 0.3 Å.", "As the Fermi level rises through the gap, the defect's charge goes from 0 to −1. (0/−1) lies 1.36 eV above the valence-band top and 3.55 eV below the conduction-band bottom. No positive state was found to be stable in the gap (but no starting structure put a second hole into the first one's distortion).", "Counting from the valence-band top, the study from r²SCAN's energies, in HSE06's gap of 4.0 eV, has (0/−1) at 1.00 eV. That puts (0/−1) 3.05 eV below HSE06's conduction-band bottom. That study's energy at a charge of 0 isn't plain r²SCAN's, whose self-interaction tends to spread a carrier. The trapped hole's energy is taken from its orbital, as calculated in the same structure without that carrier.", "At a charge of −1, it has 4 N at 1.99 to 2.10 Å, where Mg had 4 N at 2.02 to 2.10 Å. At a charge of 0, with one unpaired electron and 61% of the atoms' spin on one N, it has 4 N at 2.05 to 2.10 Å, where Mg had 4 N at 2.02 to 2.10 Å.", "At a charge of 0, DD-RSH-CAM leaves a force of 1.0 eV/Å, net of any in the perfect cell, on an atom, so that state might gain up to some tenths of an eV by relaxing. With self-interaction taken out, the study in r²SCAN traps a hole 1.00 eV from the valence-band top, at a charge of 0. Methods can differ by half an eV or more on such a carrier, even on one structure."]}, "run_times": {"this_property": ["Our DFT code, r²SCAN DFPT permittivity and Born charges with their ground state (16 atoms, 54 k-points, further k-points of its own for the field's response): 17 s on 16 vCPUs (AMD EPYC).", "Our DFT code, RPA@r²SCAN dielectric matrix at one q-point with its ground state (16 atoms, 2 k-points, 733 empty bands, 150 eV screening cutoff): 10 s on 16 vCPUs (AMD EPYC).", "Our DFT code, DD-RSH-CAM single point (16 atoms, 36 k-points): 41 s on 16 vCPUs (AMD EPYC).", "Our DFT code, DD-RSH-CAM's screened stand-in single point with band energies (16 atoms, 36 k-points, bands at 1 k-point): 38 s on 16 vCPUs (Intel Xeon).", "Our DFT code, r²SCAN single point (16 atoms, 54 k-points): 19 s on 4 vCPUs (Intel Xeon Platinum 8375C).", "Our DFT code, HSE06 single point with band energies (16 atoms, 36 k-points, bands at 1 k-point): 40 s on 16 vCPUs (AMD EPYC).", "Our DFT code, r²SCAN single point with band energies (16 atoms, 108 k-points, bands at 4 k-points): 10 s on 4 vCPUs (Intel Xeon 6975P-C).", "Our DFT code, r²SCAN DFPT Γ-point phonons, permittivity and Born charges with their ground state (16 atoms, 54 k-points, further k-points of its own for the field's response): 47 s on 16 vCPUs (AMD EPYC).", "pydefect, finite-size charge corrections, 16 runs: 2 to 3 s each on 4 vCPUs (AMD EPYC), summing to 46 s.", "Its runs, timed or not, include those on the perfect crystal, and the semilocal search for the defect's structures."]}}